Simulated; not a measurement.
{"formula": "LiNb3O8", "space_group": "Cmcm", "property": "spin–orbit splittings at the band edges", "method": {"name": "r²SCAN with spin–orbit coupling", "program": "dft", "known_error": "In our tests on 11 semiconductors with no atom heavier than tellurium, r²SCAN's split-off energies were typically 5% under the measured ones (in Carrier and Wei, arXiv:cond-mat/0403409), while its gaps are usually too narrow, and its spin splittings have had only one test against measurement (Sakano et al., arXiv:1205.3005)."}, "notes": ["The bands, and so the gap, were made self-consistent with spin–orbit coupling, with no atom moved.", "The crystal has an inversion, which with time reversal keeps every level twofold, so no band's spins are split.", "Coordinates of k are in the reciprocal axes of the conventional cell.", "The remaining notes are on the crystal's structure and ground state.", "In a wide-gap oxide of Ti, V, Nb, Ta, Mo or W, the gap in r²SCAN is typically 0 to 15% below the measured edge of absorption, by our tests."], "structure": {"cell": {"a": 3.804, "b": 20.675, "c": 8.832}, "sites": [["Li", "4c", 0, 0.0139, 0.25], ["Nb", "4c", 0, 0.2596, 0.25], ["Nb", "8f", 0, 0.1274, 0.5562], ["O", "4c", 0, 0.788, 0.25], ["O", "4c", 0, 0.9208, 0.25], ["O", "8f", 0, 0.0645, 0.0746], ["O", "8f", 0, 0.2039, 0.0919], ["O", "8f", 0, 0.3469, 0.0909]], "relaxed_in": "r²SCAN", "starting_structure": "a guess, made by putting other elements into another crystal's structure, and relaxing or resizing it with learned potentials"}, "values": {"r²SCAN_gap_without_the_coupling_eV": 3.14, "r²SCAN_gap_with_the_coupling_eV": 3.14, "valence_top_at": "near k = (0.5, 0.17, 0.5)", "conduction_bottom_at": "Γ", "valence_spin_splitting_meV": 0, "valence_spin_splitting_coefficient_α_eV_Å": 0, "conduction_spin_splitting_meV": 0, "conduction_spin_splitting_coefficient_α_eV_Å": 0}, "measured": ["Measured on LiNb3O8 (P21/c): band gap 3.71 eV (powder, diffuse reflectance).", "Measured on LiNb3O8 (P21/c): band gap 3.89 eV (powder, optical absorption edge)."], "ground_state": {"method": "r²SCAN", "program": "dft", "energy_above_hull_meV_per_atom": 36, "magnetic_order": "none"}, "notes_on_the_results": {"notes": ["Without the coupling, neither edge is a threefold level that lies clear of the other bands, so no split-off energy is given.", "The remaining notes are on the crystal's structure and ground state.", "The crystal lies 36 meV per atom above another structure of this formula, a measured one (COD 9015591) in space group P2_1/c."]}, "run_times": {"this_property": ["r²SCAN+SOC single point with band energies (24 atoms, 36 k-points, with a search for the band edges over many further k-points): 12 s on 16 vCPUs (AMD EPYC)."]}}